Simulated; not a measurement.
{"formula": "MnNiSb", "space_group": "F-43m", "property": "relaxed structure and ground state", "method": {"name": "r²SCAN", "program": "ABINIT 10.8.3", "in_general": "The crystal is relaxed with density functional theory in ABINIT, a plane-wave PAW code, using r²SCAN, a meta-GGA functional, with spin. DFT starts from a learned potential's guess (PET-MAD or PET-OMat) where that lies near the starting structure, and from the starting structure too where the guess goes far. A few collinear magnetic orders are tried wherever a moment survives, and the relaxation keeps the starting symmetry unless such an order lowers it. All this is at 0 K, for perfectly ordered crystals, without zero-point energy, spin–orbit coupling, a Hubbard U or long-range dispersion forces. ABINIT's PAW files are the JTH set, which was made with PBE.", "caveats": ["In our tests r²SCAN made most magnetic metals' net moments too large, a few by over half. A weak moment can be several times too large, and even a large one may not be real."]}, "notes": ["In our tests r²SCAN made most magnetic metals' net moments too large, a few by over half. A weak moment can be several times too large, and even a large one may not be real."], "values": {"volume_Å3_per_atom": 17.08, "density_g_per_cm3": 7.63, "formation_energy_eV_per_atom": -0.379, "band_gap_eV": 0.0, "magnetic_order": "ferromagnetic", "net_spin_moment_μB_per_formula_unit": 4.06, "largest_atomic_spin_moment_μB": 3.89}, "structure": {"cell": {"a": 5.896}, "sites": [["Mn", "4a", 0, 0, 0], ["Ni", "4c", 0.25, 0.25, 0.25], ["Sb", "4b", 0.5, 0.5, 0.5]], "relaxed_in": "r²SCAN", "starting_structure": "a measured one from the Crystallography Open Database", "before_relaxation": {"space_group": "F-43m", "cell": {"a": 5.927}, "sites": [["Mn", "4a", 0, 0, 0], ["Ni", "4c", 0.25, 0.25, 0.25], ["Sb", "4b", 0.5, 0.5, 0.5]]}}, "measured": ["Measured at an unlisted temperature: a = 5.927 Å (Otto et al., Journal of Physics: Condensed Matter 1, 2341, 1989; COD 1538915). The relaxed volume is 1.6% smaller."], "notes_on_the_results": {"notes": ["Relaxed MnNiSb: space group F-43m, 3 atoms in the primitive cell, 17.08 Å³ per atom, 7.63 g/cm³", "Neighbours: Mn has 4 Ni at 2.55 Å and 6 Sb at 2.95 Å. Ni has 4 Mn at 2.55 Å and 4 Sb at 2.55 Å. Sb has 4 Ni at 2.55 Å and 6 Mn at 2.95 Å.", "Formation energy: −0.379 eV per atom, from antiferromagnetic δ-Mn (space group Im-3m, lower in r²SCAN than its usual form), ferromagnetic fcc Ni (space group Fm-3m) and rhombohedral Sb (space group R-3m).", "Magnetism: ferromagnetic, with a net moment of 4.06 μB per formula unit (μ₀M = 0.924 T). The moments within atomic spheres, whose radii are about 0.4 of each atom's shortest bond and so grow with it, are Mn 3.89, Ni 0.18, Sb −0.06 μB.", "This is the lowest state found from five collinear starts. On the structure relaxed from parallel spins, rougher runs with fewer k-points give the states these energies in meV per Mn, by the share of Mn–Mn pairs that are opposed: parallel, 0; 1/3 at 4.17 Å and 1/3 at 5.90 Å, +123; 2/3 at 4.17 Å and none at 5.90 Å, +154; 2/3 at 4.17 Å and 1/3 at 5.90 Å, +191. An order that turns over less often, as with two layers up and two down, or unevenly, as with one spin in four, lies closer to parallel spins, at +123 meV per Mn in the rougher runs, but isn't counted as the best other state. The list leaves out further states, from +208 up.", "Band gap (r²SCAN): none, so it is a metal. The density of states at the Fermi level, averaged over about 0.1 eV, is 0.29 per eV per atom. Its spin polarisation is 55%, in favour of the majority spin. It isn't a half-metal: the minority spin has a gap of 0.52 eV, but the Fermi level lies 0.23 eV below it."]}, "run_times": {"this_calculation": ["ABINIT, r²SCAN single point, 9 runs (spin-polarised): from 70 s (3 atoms, 432 k-points, light settings) to 22 min (12 atoms, 128 k-points, light settings) on 16 vCPUs (AMD EPYC), summing to 80 min.", "The learned potential PET-OMat, finite-difference Hessian to precondition DFT's relaxation, 4 runs: from 7 s (3 atoms) to 10 s (6 atoms) on 4 vCPUs (Intel Xeon), summing to 34 s.", "ABINIT, r²SCAN relaxation, 4 runs (spin-polarised, 2 steps): from 2.4 min (3 atoms, 7×7×7 k-mesh) to 27 min (6 atoms, 245 k-points) on 16 vCPUs (AMD EPYC), summing to 59 min.", "ABINIT, r²SCAN single point with band energies (3 atoms, 13×13×13 k-mesh, bands at 129 k-points, spin-polarised): 4.5 min on 16 vCPUs (AMD EPYC).", "Together these used 38 vCPU-hours."]}}